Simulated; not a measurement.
{"formula": "Ga6Cr4Se15", "space_group": "Cm", "property": "refractive index and optical absorption", "method": {"name": "r²SCAN by independent particles, moved to HSE06's gap, without excitons, local fields, phonons or spin–orbit coupling", "program": "dft", "known_error": "We have no test on magnets, and in our tests on 54 other crystals with direct gaps over 1.2 eV, it missed the refractive index measured below the gap by 3% on average."}, "notes": ["HSE06 can open a false gap in a magnetic chalcogenide, pnictide or intermetallic compound of V, Cr, Fe, Co or Ni that is really a metal, or make a real gap far too wide: in one of our tests three times the measured one.", "The onsets share the error of HSE06's gap. In our tests on 44 magnetic insulators of 3d metals, HSE06 missed the measured gap, mostly an edge of absorption, by 0.7 eV on average, and was usually too wide.", "Coordinates of k are in the reciprocal axes of the conventional cell.", "The remaining notes are on the crystal's structure and ground state.", "r²SCAN can choose the wrong magnetic order, or give one to a crystal that really has none."], "caution": "Some of these results are doubtful; see the notes after them.", "values": {"refractive_index_at_long_wavelengths": 3.12, "electronic_permittivity": 9.7, "refractive_index_at_589_nm": 3.29, "refractive_index_at_589_nm_by_polarisation": {"perpendicular to the ab plane": 3.08, "along a": 3.34, "along b": 3.44}, "birefringence_at_long_wavelengths": 0.348, "birefringence_at_589_nm": 0.363, "abbe_number": null, "onset_of_direct_absorption_at_1_per_μm_eV": 0.78, "onset_above_band_gap_eV": 0.09, "onset_of_direct_absorption_at_10_per_μm_eV": 1.45, "direct_absorption_at_589_nm_per_μm": 7.4, "efficiency_of_an_ideal_solar_cell_0.5_μm_thick_by_direct_absorption_percent": 20.9}, "structure": {"cell": {"a": 6.657, "b": 11.403, "c": 15.801, "beta": 100.17}, "sites": [["Ga", "4b", 0, 0.1583, 0], ["Ga", "4b", 0.0209, 0.3326, 0.4785], ["Ga", "4b", 0.2587, 0.169, 0.7964], ["Cr", "2a", 0.2769, 0, 0.2399], ["Cr", "2a", 0.3853, 0, 0.6363], ["Cr", "4b", 0.2784, 0.3428, 0.2388], ["Se", "2a", 0.0916, 0, 0.7243], ["Se", "2a", 0.5706, 0, 0.1545], ["Se", "2a", 0.6869, 0, 0.5528], ["Se", "2a", 0.8092, 0, 0.9378], ["Se", "2a", 0.98, 0, 0.3233], ["Se", "4b", 0.0764, 0.1679, 0.1558], ["Se", "4b", 0.0752, 0.3472, 0.7488], ["Se", "4b", 0.1977, 0.1496, 0.5211], ["Se", "4b", 0.3306, 0.1572, 0.9533], ["Se", "4b", 0.4815, 0.1679, 0.323]], "relaxed_in": "r²SCAN", "starting_structure": "a calculated one from the Alexandria database"}, "ground_state": {"method": "r²SCAN", "program": "dft", "energy_above_hull_meV_per_atom": 66, "magnetic_order": "ferromagnetic", "kind_of_order_is_decided_in_this_method": false}, "notes_on_the_results": {"notes": ["Every transition is moved up by 0.47 eV, which makes the least direct gap 0.76 eV, as in HSE06. The band gap in HSE06 is 0.69 eV, and without phonons nothing is absorbed between the two.", "The transition across r²SCAN's least direct gap, at the zone-boundary point k = (0, 1, 0.5), is forbidden or nearly so: its Kane energy 2|p|²/m is under 0.01 eV. The first transition at that point whose mean Kane energy is 1 eV or more lies 1.90 eV higher.", "Some polarisation reaches 1 per μm at 0.76 eV, and at 0.89 eV all of them do, a spread of 0.13 eV. The first polarisation lies along b and the last at 18° from a, 90° apart.", "Up to 8 eV, the mean ε₂, smoothed by 0.1 eV, has peaks of 3.2 at 1.0 eV, 3.5 at 1.5 eV and 8.4 at 4.2 eV.", "Light of 589 nm lies above the direct gap, so the index there is the real part of a complex one, which we haven't tested and which can change fast with the wavelength. The mean index rises by 0.0546 from 656 to 486 nm, for an Abbe number of 42.1, which doesn't count, since the crystal absorbs at or near those wavelengths.", "Sunlight (AM1.5G) offers 61.0 mA/cm² above the band gap of 0.69 eV, of which a film 500 nm thick on a mirror, with no reflection at its front, absorbs 55.4 by direct transitions. With only the radiative loss of a perfect absorber with that gap, a film's efficiency would be 20.9%. That is as uncertain as the absorption near the edge.", "The shift exceeds the gap that it corrects, so the strength of the absorption near the edge is uncertain. Where that absorption is strong, the index is uncertain too, even at long wavelengths. In a magnet one shift for all transitions is crude, and those within an ion's own shell, which colour many such crystals, are missing.", "The remaining notes are on the crystal's structure and ground state.", "The magnetic order is undecided, since the lowest states are too close to rank with confidence.", "Calculated moments can open a gap as narrow as this crystal's in one that is really a metal, as r²SCAN's do in TaSe₂, though a real gap may also be wider."]}, "run_times": {"this_property": ["HSE06 single point with band energies, 4 runs (25 atoms, 16 k-points, spin-polarised): from 2.6 min (bands at 6 k-points) to 9.6 min (bands at 15 k-points) on 32 vCPUs (Intel Xeon), summing to 19 min.", "PBEsol+U single point, 6 runs (25 atoms, 9 k-points, spin-polarised): 43 to 73 s each on 4 vCPUs (Intel Xeon), summing to 5.5 min.", "PBEsol+U search for the lowest filling of the orbitals (25 atoms, 9 k-points, spin-polarised, light settings): 2.8 min on 4 vCPUs (Intel Xeon).", "r²SCAN single point with independent-particle optics (25 atoms, 72 k-points, 322 bands, k·p interpolation between the k-points, spin-polarised): 4.5 min on 16 vCPUs (Intel Xeon).", "r²SCAN single point with independent-particle optics (25 atoms, 72 k-points, 1 k-point for the optics, 51 empty bands, spin-polarised): 5.3 min on 16 vCPUs (Intel Xeon).", "Together these used 13 vCPU-hours."]}}